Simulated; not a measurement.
{"formula": "CaTi2S4", "space_group": "P-1", "property": "band gap", "method": {"name": "HSE06, without phonons or spin–orbit coupling", "program": "dft", "known_error": "In our tests on 44 magnetic insulators of 3d metals, HSE06 missed the measured gap, mostly an edge of absorption, by 0.7 eV on average, and was usually too wide."}, "notes": ["Whether the gap is direct is judged in the zone of the magnetic cell, which is twice as large as the crystal's primitive cell and folds its bands.", "HSE06 can hold up moments and open a false gap in a compound that is really a metal, as many with one d electron or a mixed valence are.", "The remaining notes are on the crystal's structure and ground state.", "Without a U, r²SCAN can turn an insulating sulfide or selenide with moments into a metal, as r²SCAN did GaV₄S₈ in our tests, though most such metals had no gap in HSE06 either.", "r²SCAN can give a metal moments that are too large, or that the real one lacks, and can choose the wrong order."], "structure": {"cell": {"a": 6.846, "b": 7.029, "c": 7.046, "alpha": 61.54, "beta": 74.97, "gamma": 75.31}, "sites": [["Ca", "1a", 0, 0, 0], ["Ca", "1g", 0, 0.5, 0.5], ["Ti", "2i", 0.496, 0.2584, 0.754], ["Ti", "2i", 0.4993, 0.2665, 0.2439], ["S", "2i", 0.2749, 0.619, 0.1158], ["S", "2i", 0.2845, 0.6231, 0.616], ["S", "2i", 0.2858, 0.1175, 0.6185], ["S", "2i", 0.2901, 0.1198, 0.1203]], "relaxed_in": "r²SCAN", "starting_structure": "a calculated one from the Materials Project"}, "values": {"band_gap_eV": 1.05, "gap_type": "indirect", "least_direct_gap_eV": 1.11, "sizes_of_the_largest_moments_within_atomic_spheres_μB": {"Ti": 0.79}}, "ground_state": {"method": "r²SCAN", "program": "dft", "energy_above_hull_meV_per_atom": 52, "band_gap_eV": 0.0, "magnetic_order": "antiferromagnetic"}, "notes_on_the_results": {"notes": ["The structure was relaxed as a metal's, since r²SCAN leaves it no gap.", "The remaining notes are on the crystal's structure and ground state.", "The crystal's relaxation began in space group P2/m with 7 atoms in the primitive cell, and didn't keep that symmetry.", "Against the structure on which the magnetic orders were first compared, the lowest one's relaxation shifts atoms by up to 0.10 Å."]}, "run_times": {"this_property": ["HSE06 single point with band energies, 5 runs (28 atoms, 24 k-points, spin-polarised): from 1.7 min (bands at 9 k-points) to 1.9 min (bands at 17 k-points) on 32 vCPUs (AMD EPYC), summing to 9.2 min."]}}